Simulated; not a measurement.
{"formula": "C25H20Cl4O8S4Si", "space_group": "I-4", "property": "effective masses", "method": {"name": "r²SCAN+rVV10 without spin–orbit coupling or phonons, as the bare bands' conductivity masses, averaged over each edge's carriers at 300 K", "program": "The DFT code and BoltzTraP2 26.3.1"}, "notes": ["A carrier's mass is the harmonic mean over directions.", "The distance to the next band is the least at one k-point, among the states within 0.1 eV of the edge.", "A density-of-states mass gives the effective density of states at 300 K, and can lie under the conductivity mass where a band isn't parabolic.", "Coordinates of k are in the reciprocal axes of the conventional cell.", "The remaining notes are on the crystal's structure and ground state.", "In a crystal of molecules, the gap in r²SCAN+rVV10 was typically 35 to 45% narrower than by G₀W₀ in our tests."], "values": {"electron_mass_mₑ": 31, "electron_masses_by_direction_mₑ": {"in the ab plane": 28, "along c": 40}, "electron_density_of_states_mass_mₑ": 8.5, "effective_density_of_conduction_states_at_300_K_per_cm3": 6.2e+20, "conduction_bottom_at": "zone-boundary point k = (1, 0, 0)", "distance_to_the_next_conduction_band_eV": 0.51, "hole_mass_mₑ": 14, "hole_masses_by_direction_mₑ": {"in the ab plane": 17, "along c": 11}, "hole_density_of_states_mass_mₑ": 11, "effective_density_of_valence_states_at_300_K_per_cm3": 9.1e+20, "valence_top_at": "Γ", "distance_to_the_next_valence_band_eV": 0.0}, "structure": {"cell": {"a": 12.914, "c": 8.831}, "sites": [["H", "8g", 0.0702, 0.3598, 0.7212], ["H", "8g", 0.0689, 0.2643, 0.4355], ["H", "8g", 0.1081, 0.8598, 0.4282], ["H", "8g", 0.1798, 0.2642, 0.3161], ["H", "8g", 0.2136, 0.7709, 0.421], ["Si", "2a", 0, 0, 0], ["C", "2c", 0, 0.5, 0.25], ["C", "8g", 0.0016, 0.884, 0.8782], ["C", "8g", 0.0368, 0.2863, 0.7534], ["C", "8g", 0.0444, 0.765, 0.6872], ["C", "8g", 0.0664, 0.8614, 0.7588], ["C", "8g", 0.1285, 0.2159, 0.3851], ["C", "8g", 0.1591, 0.8101, 0.4957], ["O", "8g", 0.0752, 0.1437, 0.2884], ["O", "8g", 0.0982, 0.7294, 0.5655], ["S", "8g", 0.0864, 0.215, 0.8997], ["Cl", "8g", 0.0065, 0.388, 0.1337]], "relaxed_in": "r²SCAN+rVV10", "starting_structure": "a measured one from the Crystallography Open Database"}, "ground_state": {"method": "r²SCAN+rVV10", "program": "dft", "energy_above_hull_meV_per_atom": 398, "magnetic_order": "none"}, "notes_on_the_results": {"on_the_method": {"known_error": "We have no test on crystals of molecules or on bands as narrow as its electrons' and holes', whose masses depend strongly on the functional, and whose real carriers often hop as small polarons."}}, "run_times": {"this_property": ["r²SCAN+rVV10 single point with band energies, 6 runs (62 atoms, 3×3×3 k-mesh): from 8 s (bands at 1 k-point) to 3.8 min (bands at 320 k-points) on 16 vCPUs, summing to 9.4 min.", "BoltzTraP2, band interpolation and Boltzmann transport (62 atoms, 8 bands, 112 irreducible k-points): 4 s on 4 vCPUs (AMD EPYC).", "Together these used 2.5 vCPU-hours."]}}